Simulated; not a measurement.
{"formula": "In3Sn4", "space_group": "I4/mmm", "property": "plasma frequency and Fermi velocity", "method": {"name": "r²SCAN", "program": "The DFT code and BoltzTraP2 26.3.1", "known_error": "In our tests on 28 metals, its plasma frequencies missed the measured ones by 13% in the median and were mostly too high, most of all in the magnets Fe and FeSn, at 1.7 and 2.6 times the measured."}, "notes": ["BoltzTraP2 interpolated the bands from 4643 irreducible k-points. The sums over the Fermi surface are at 300 K, without spin–orbit coupling. The plasma frequency is Drude's, unscreened. All electrons are taken to have one mean free path λ, which isn't calculated. Correlations that make electrons heavier are left out.", "The remaining notes are on the crystal's structure and ground state.", "r²SCAN puts grey tin, the reference for Sn, about 0.1 eV per atom too far below white tin, the metal (against the real difference in Mehl et al., arXiv:2010.07168). So a metal's formation energy can be about 0.1 eV too high for each Sn atom, as our fit to measured intermetallics also finds, with a wide scatter. That changes its energy above the hull only where elemental Sn is a competing phase."], "caution": "The crystal's structure or ground state is in some doubt; see the notes after the results.", "structure": {"cell": {"a": 3.236, "c": 36.162}, "sites": [["In", "2a", 0, 0, 0], ["In", "4e", 0, 0, 0.2855], ["Sn", "4e", 0, 0, 0.1433], ["Sn", "4e", 0, 0, 0.4279]], "relaxed_in": "r²SCAN", "starting_structure": "a calculated one from the Alexandria database"}, "values": {"plasma_frequency_eV": 9.07, "rms_fermi_velocity_1e5_m_per_s": 13.6, "resistivity_times_mean_free_path_1e-16_ohm_m2": 8.61, "lowest_plasma_frequency_eV": 8.45, "highest_plasma_frequency_eV": 9.36, "resistivity_times_mean_free_path_along_best_axis_1e-16_ohm_m2": 7.93, "resistivity_times_mean_free_path_along_worst_axis_1e-16_ohm_m2": 10.4}, "ground_state": {"method": "r²SCAN", "program": "dft", "energy_above_hull_meV_per_atom": 135, "magnetic_order": "none"}, "notes_on_the_results": {"notes": ["The plasma frequency is 9.36 eV in the ab plane and 8.45 along c, with a root mean square of 9.07. On their own k-mesh, these sums have 0.46 states per eV and atom at the Fermi level.", "The resistivity times λ is 7.93 × 10⁻¹⁶ Ω m² in the ab plane and 10.4 along c, with a harmonic mean of 8.61.", "The remaining notes are on the crystal's structure and ground state.", "The crystal's relaxation moved far from the starting structure."]}, "run_times": {"this_property": ["r²SCAN single point with band energies, 2 runs (7 atoms, 288 k-points): 11 s (bands at 51 k-points) and 17 s (bands at 132 k-points) on 4 vCPUs (Intel Xeon).", "r²SCAN single point with band energies, 11 runs (7 atoms, 288 k-points): from 9 s (bands at 289 k-points) to 1.9 min (bands at 1,547 k-points) on 16 vCPUs (Intel Xeon), summing to 6.5 min.", "BoltzTraP2, band interpolation and Boltzmann transport, 5 runs (7 atoms, 10 bands): from 16 s (51 irreducible k-points) to 47 s (1,907 irreducible k-points) on 4 vCPUs (AMD EPYC), summing to 2.1 min.", "BoltzTraP2, band interpolation and Boltzmann transport (7 atoms, 10 bands, 4,643 irreducible k-points): 3.4 min on 32 vCPUs (AMD EPYC).", "Together these used 3.7 vCPU-hours."]}}